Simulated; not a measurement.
{"property": "capture of carriers at a defect's level", "host": "β-Si₃N₄", "formula": "Si3N4", "space_group": "P6_3/m", "defect": "Si on a site of N next to an interstitial H", "symbol": "Si_N–H_i", "level": "(0/-1)", "lies_on": "site 2 of N's 2 kinds (3 Si at a mean 1.74 Å in the crystal)", "series": ["Capture at the levels of Si_N–H_i in β-Si₃N₄", "Capture at the (0/-1) level of Si_N in β-Si₃N₄, alone and with a neighbouring defect", "Capture at the (0/-1) level of H_i in β-Si₃N₄, alone and with a neighbouring defect"], "method": "Every value is calculated by DFT, and not measured, in our plane-wave PAW DFT code. Each is under its method's name: the screened hybrid HSE06; DD-r²SCAN, which is r²SCAN with a share of 1/ε∞ = 0.248 of unscreened exact exchange; the middle-range hybrid HISS; or plain r²SCAN, whose gap is too narrow. The cell has 168 sites, on r²SCAN's lattice, with one mean-value k-point and smooth cutoffs centred on 480 eV (HSE06 and HISS) and 510 eV (DD-r²SCAN and r²SCAN). Each charge's start came from a search of many sites, shapes and spins in r²SCAN and HSE06, on an earlier build. HSE06 relaxed those starts. To find two states that a downhill path joins, one charge's structure is then given the other charge and relaxed. Each method relaxed both states at those spins, and followed each along the line through the minima, with closed shells kept unpolarised. Lower electronic states were searched for at both minima's structures, and not at the other points. The points take a looser SCF tolerance than the default, which moved a test's energy by under 0.2 meV. Where the carrier leaves its orbital on the defect, the difference of the two curves is extended as a straight line. Levels have Kumagai and Oba's correction (Phys. Rev. B 89, 195205), and count from that method's own band edges. The ions beyond the cell are added, as a second vibration that a point charge displaces, to the relaxation energies, Huang–Rhys factors, light, barriers and cross-sections. Cross-sections follow Alkauskas, Yan and Van de Walle (Phys. Rev. B 90, 075202), on each method's anharmonic curves. All take HSE06's electron–phonon coupling with the bands within 26 meV of the edge, uncorrected for the cell's charge, and a point charge's Sommerfeld factor at HSE06's harmonic mean mass. That analysis is by our own code. There is no spin–orbit coupling, dispersion term, vibrational entropy or narrowing of the gap by vibrations.", "lab_check": {"result": "This kind missed most of the marks that were set before it was compared with measurements. Only its levels passed. The figures are HSE06's, mostly for Si, Ge and GaN, and no gate oxide or silicon nitride was checked.", "levels": "Passed in HSE06 and DD-r²SCAN, and missed in the other two. 55 of 57 were found, and missed by 0.13 eV on average (10% of the gap), and by up to 0.67. DD-r²SCAN's missed by 0.13, HISS's by 0.18 and r²SCAN's by 0.28. Differences within a host missed by 0.14 eV, which is 90% of their mean size, though those over 0.2 eV had the right sign in 93% of pairs. The only three in oxides (Ga₂O₃ and ZnO) were all about 0.4 eV too shallow (34 to 71% of their depth). HSE06's gaps of GaN and AlN are 8% too narrow, and the other hybrids' 5 to 16% too wide. Oxides' gaps may be further off.", "relaxation_energies": "Missed. 20 were too large by 0.17 eV on average (53% of the measured mean), as an offset and not a factor, and the other hybrids' were larger still. In GaN about 0.07 eV of that comes from how the measured ones are defined. Changes within a host were good to 28%, and those over 0.1 eV had the right sign in 96% of pairs. Ten phonon energies were 37% too low, largely as they leave out the ions beyond the cell.", "light": "Missed. All 16 energies were too low, by 0.45 eV on average (17%; DD-r²SCAN's missed by 12% and HISS's by 11%) and by up to 1.3 in ZnO, though changes over 0.2 eV within a host all had the right sign. Ten widths in GaN were within 11% on average, but their order was unreliable.", "cross_sections": "Missed badly. 30 of 44 got a value. The 16 that release under three times their relaxation energy were off by a median factor of 10, and by up to 10⁵. The other 14 were off by a median factor of about 6,000, and by up to 10¹⁰ or more, nearly all too low, as were all 7 at attractive centres.", "barriers": "Missed. The cross-sections' own had a value for only 11, which missed by 0.02 eV on average, or as much as their size. Of the 16 classical barriers on the curves, 8 were under 0.1 eV, and the rest were 0.12 to 2.3 eV. So a high barrier or a small cross-section here doesn't show that the real capture is slow."}, "known_error": "A random sample, of 69 levels of 25 defects, was repeated in HSE06 in a cell about twice as large, at one k-point. In gaps over 2 eV the levels moved by 0.3% of the gap on average, the relaxation energies by 1.5% of their mean and the barriers by 5% of theirs. In narrower gaps those were 1.3%, 7% and 27%, the last mostly in a few cases. Cross-sections typically moved under twofold, but at worst by over 10⁵ (in Ge). By the later, fuller set of those repeats, about one in nine distances between the minima, and one in seven Huang–Rhys factors, moved by 10% or more. Searching 26 crossings in all coordinates changed their barriers by about 20% of their mean, and lowered 5 by over 0.1 eV. In a small cell, VASP's HSE06 repeated 172 sums of the two relaxation energies to 0.3% of their mean in the wider gaps, and to 0.5% in the narrower. In one more it ended in another electronic state, and was 55% higher. A barrier that rests on an extended curve is rough. Searching 61 defects again, with three times the random moves, found a lower state at 7 of their 183 stable charges (4%).", "definitions": "Q is the mass-weighted distance along the straight line from the higher charge's minimum (x = 0) to the lower's (x = 1). A charge's relaxation energy is its energy at the other's structure above its own minimum. Its phonon energy is from the cell's curvature along Q about that minimum, and its Huang–Rhys factor counts the phonons in its relaxation. A barrier on the curves is the least classical energy at which the two states meet, with the carrier at its band's edge. Tunnelling or a crossing off the line can make a real activation energy far lower, and a repulsive centre's field adds to it. Marcus's is (released − λ)²/4λ, for the mean relaxation energy λ, where the two are within twofold. A capture is inverted if it releases more than the final charge's relaxation energy. Light's energies are vertical ones, between the level and that band's edge. They're given where they lie in the gap and both charges keep the carrier on the defect, and don't show that it glows. A width is at half height, for a Gaussian. It takes one vibration along the line for all those in the cell, and so is narrower than they would give wherever soft and stiff ones both take part. A cross-section is for direct capture by many phonons alone, into one final structure, and is the coefficient over √(3kT/m), with the density-of-states mass. It leaves out capture through excited or hydrogen-like states, other vibrations, Auger capture and light, so a real one can be far larger. The carrier is taken to be in its band, though many oxides trap holes by themselves. A host's atom between the sites, with an empty site beside it, has sometimes just swung aside by about 1 Å, with its bonds whole. A small v is a vacancy.", "notes_with_values_in_HSE06_unless_they_name_another_method": ["Some of these results are doubtful; see the notes after them."], "band_gap_eV": {"HSE06": 5.77, "DD-r²SCAN": 6.95, "HISS": 6.62, "r²SCAN": 4.99}, "level_above_valence_band_eV": {"HSE06": 4.98, "DD-r²SCAN": 5.63, "HISS": 5.74, "r²SCAN": 4.26}, "distance_between_the_minima_u½Å": {"HSE06": 3.59, "DD-r²SCAN": 3.41, "HISS": 3.28, "r²SCAN": 3.59}, "longest_move_of_an_atom_Å": {"HSE06": 1.18, "DD-r²SCAN": 1.16, "HISS": 1.14, "r²SCAN": 1.19}, "part_of_each_relaxation_energy_from_ions_beyond_the_cell_eV": 0.21, "states": [{"charge": 0, "net_spin_μB": 0, "relaxation_energy_eV": {"HSE06": 1.78, "DD-r²SCAN": 1.83, "HISS": 1.83, "r²SCAN": 1.75}, "phonon_energy_meV": {"HSE06": 43, "DD-r²SCAN": 44, "HISS": 45, "r²SCAN": 43}, "Huang_Rhys_factor": {"HSE06": 39.0, "DD-r²SCAN": 38.0, "HISS": 38.0, "r²SCAN": 38.0}}, {"charge": -1, "net_spin_μB": 1, "structure_in_HSE06": "One Si lies between the sites, with 1 H at 1.57 Å, 3 Si at 2.14 to 2.22 Å and 1 N at 2.75 Å. One H lies between the sites, with 1 Si at 1.57 Å. A 3-fold site of N is empty, 1.09 Å from the Si and 2.53 Å from the H. Those two atoms are 1.57 Å apart.", "relaxation_is_a_rough_one_from_an_extended_curve_in": "r²SCAN", "relaxation_energy_eV": {"HSE06": 1.05, "DD-r²SCAN": 1.12, "HISS": 1.05, "r²SCAN": 1.08}, "phonon_energy_meV": {"HSE06": 41, "DD-r²SCAN": 44, "HISS": 44, "r²SCAN": 41}, "Huang_Rhys_factor": {"HSE06": 22.0, "DD-r²SCAN": 22.0, "HISS": 21.0, "r²SCAN": 23.0}}], "electron_capture": {"reaction": "Si_N–H_i(0) + e⁻ → Si_N–H_i(-1)", "centre": "neutral", "energy_released_eV": {"HSE06": 0.79, "DD-r²SCAN": 1.32, "HISS": 0.88, "r²SCAN": 0.73}, "barrier_on_the_curves_eV": {"HSE06": 0.08, "DD-r²SCAN": 0.05, "HISS": 0.03}, "Marcus's_barrier_eV": {"HSE06": 0.07, "DD-r²SCAN": 0.0, "HISS": 0.05, "r²SCAN": 0.08}, "emitted_light_eV": {"DD-r²SCAN": 0.21}, "absorbed_light_that_frees_the_carrier_eV": {"HSE06": 2.57, "DD-r²SCAN": 3.15, "HISS": 2.71, "r²SCAN": 2.47}, "doubts_on_the_cross_section": "The coupling along the line is very weak, as it is where symmetry forbids it, so other vibrations, or a band just past the edge, may carry the capture.", "direct_multiphonon_cross_section_at_300_K_cm²": {"HSE06": 2.6e-17, "DD-r²SCAN": 6.9e-17, "HISS": 7.7e-17, "r²SCAN": 4.4e-18}, "its_range_among_the_hybrids_in_decades": 0.5, "in_HSE06": {"coupling_eV_per_u½Å": 0.002, "coupling_taken_at": "Si_N–H_i(-1)", "Sommerfeld_factor_at_300_K": 1.0, "coefficient_at_300_K_cm³_per_s": 3.6e-10, "cross_section_cm²": {"150 K": 3.6e-17, "450 K": 2.2e-17}, "its_activation_energy_near_300_K_eV": -0.01}}, "hole_capture": {"reaction": "Si_N–H_i(-1) + h⁺ → Si_N–H_i(0)", "centre": "attractive", "energy_released_eV": {"HSE06": 4.98, "DD-r²SCAN": 5.63, "HISS": 5.74, "r²SCAN": 4.26}, "barrier_rests_on_an_extended_curve_in": "HSE06, DD-r²SCAN, HISS and r²SCAN", "barrier_on_the_curves_eV": {"HSE06": "over 2.5", "DD-r²SCAN": "over 2.5", "HISS": "over 2.5"}, "Marcus's_barrier_eV": {"HSE06": 2.24, "DD-r²SCAN": "over 2.5", "HISS": "over 2.5", "r²SCAN": 1.43}, "emitted_light_eV": {"HSE06": 3.2, "DD-r²SCAN": 3.8, "HISS": 3.91, "r²SCAN": 2.51}, "its_width_at_0_K_eV": {"HSE06": 0.59, "DD-r²SCAN": 0.62, "HISS": 0.63, "r²SCAN": 0.58}, "absorbed_light_that_frees_the_carrier_eV": {"DD-r²SCAN": 6.75}, "doubts_on_the_cross_section": "An attractive centre often captures much faster through its hydrogen-like states.", "direct_multiphonon_cross_section_at_300_K_cm²": {"HSE06": "under 1e-24", "DD-r²SCAN": "under 1e-24", "HISS": "under 1e-24", "r²SCAN": 1.2e-24}, "in_HSE06": {"coupling_eV_per_u½Å": 0.028, "coupling_taken_at": "Si_N–H_i(0)", "Sommerfeld_factor_at_300_K": 21.0}}, "agreement_between_methods": {"the_level_lies": {"in the gap's upper half": "HSE06, DD-r²SCAN, HISS and r²SCAN"}, "the_lower_barrier_on_the_curves_is": {"the electron's": "HSE06, DD-r²SCAN, HISS and r²SCAN"}, "the_electron's_capture_is": {"not inverted": "HSE06, HISS and r²SCAN", "inverted": "DD-r²SCAN"}, "the_hole's_capture_is": {"inverted": "HSE06, DD-r²SCAN, HISS and r²SCAN"}, "range_of_λ_among_the_hybrids_as_percent_of_its_mean": 4}, "atoms_in_HSE06": {"orbital_that_takes_the_carrier": "By Löwdin's projections at x = 0.5 and one k-point, which can make like atoms differ, it has 21% on Si1 (mostly p), 19% on Si3 (mostly p), 17% on H1 (mostly s) and 5% on Si2 (mostly p), and 4% on the half of the atoms that is furthest from the defect.", "columns": "atom | place at x = 0, in Å from the defect's middle | move to x = 1, in Å | moments at x = 0 and 1, in μB", "nearest_atoms": ["Si1 | -0.74 -0.01 0.00 | 0.52 0.04 0.09 | 0.00 0.25", "H1 | 0.74 0.01 0.00 | 0.18 -0.12 1.16 | 0.00 0.14", "Si2 | -1.16 -2.09 0.00 | 0.04 0.18 -0.01 | 0.00 0.04", "Si3 | -1.32 1.22 -1.66 | 0.06 -0.10 0.13 | 0.00 0.18", "Si4 | -1.32 1.22 1.66 | 0.02 -0.05 -0.07 | 0.00 0.02", "N1 | 0.06 2.28 1.52 | -0.04 0.07 0.01 | 0.00 0.02", "N2 | 0.06 2.28 -1.52 | -0.05 0.08 -0.02 | 0.00 0.02", "N3 | -1.27 0.15 -3.03 | 0.03 -0.01 0.03 | 0.00 0.03", "N4 | -2.74 2.19 -1.51 | 0.03 -0.04 0.02 | 0.00 0.03", "Si5 | -4.09 -1.24 0.00 | 0.01 0.01 -0.01 | 0.00 0.01"]}, "curves_in_HSE06": {"columns": "x | Q in u½Å | the cell's energy in eV above its own minimum, of Si_N–H_i(0) | of Si_N–H_i(-1). Brackets mark a point that the curve leaves out, as one charge's electrons are changing their state there or before it, and a dash one that wasn't obtained.", "points": ["-0.89 | -3.20 | 2.554 | (2.948)", "-0.64 | -2.31 | 1.381 | 1.998", "-0.43 | -1.54 | 0.609 | 1.383", "-0.23 | -0.84 | 0.173 | 1.031", "0.00 | 0.00 | 0.000 | 0.848", "0.10 | 0.36 | 0.027 | 0.815", "0.20 | 0.72 | 0.099 | 0.778", "0.30 | 1.08 | 0.205 | 0.715", "0.40 | 1.44 | 0.335 | 0.617", "0.50 | 1.80 | 0.483 | 0.489", "0.60 | 2.16 | 0.648 | 0.349", "0.70 | 2.51 | 0.834 | 0.214", "0.80 | 2.87 | 1.046 | 0.102", "0.90 | 3.23 | 1.291 | 0.027", "1.00 | 3.59 | 1.575 | 0.000", "1.23 | 4.42 | 2.381 | 0.152", "1.46 | 5.24 | 3.358 | 0.584", "1.71 | 6.16 | 4.562 | 1.303", "1.97 | 7.07 | (5.806) | 2.162"]}, "host_crystal": {"primitive_cell_Å": ["0.0000 0.0000 -2.9061", "3.8027 -6.5865 0.0000", "-7.6055 0.0000 0.0000"], "supercell_matrix": [[0, 2, 1], [0, 1, -1], [-4, -1, 0]], "nearest_image_Å": 13.2, "means_over_directions_in_r²SCAN": {"optical_permittivity": 4.02, "static_permittivity": 7.75, "mean_longitudinal_optical_phonon_meV": 130}, "masses_of_one_band_and_valley_in_HSE06": {"electron": {"density_of_states": 0.71, "harmonic_mean": 0.47}, "hole": {"density_of_states": 1.0, "harmonic_mean": 0.96}}}, "notes_on_the_results": {"notes_with_values_in_HSE06_unless_they_name_another_method": ["Si_N–H_i(-1) is never the lowest charge (a negative U), by at least 0.50 eV: 0 and -2 are equal at 4.48 eV from the valence band's edge.", "In HSE06, DD-r²SCAN, HISS and r²SCAN an atom moves by over 0.6 Å, so one straight vibration describes the change only roughly."]}, "run_times": ["HSE06 relaxation and search for lower electronic states in our DFT code, 3 runs (169 atoms): 17 to 29 s each on one H100.", "HSE06 in our DFT code: both charges' relaxations, the points of both curves, and the searches for lower electronic states (169 atoms): 171 s on one H100.", "HSE06 relaxation of the perfect supercell, and band edges in the primitive cell, in our DFT code (168 atoms): 27 s on one H200.", "HSE06 electron–phonon couplings with the band edges in our DFT code (169 atoms): 102 s on one H100.", "DD-r²SCAN in our DFT code: both charges' relaxations, the points of both curves, and the searches for lower electronic states (169 atoms): 209 s on one H100.", "DD-r²SCAN relaxation of the perfect supercell, and band edges in the primitive cell, in our DFT code (168 atoms): 17 s on one H200.", "HISS in our DFT code: both charges' relaxations, the points of both curves, and the searches for lower electronic states (169 atoms): 214 s on one H100.", "HISS relaxation of the perfect supercell, and band edges in the primitive cell, in our DFT code (168 atoms): 37 s on one H200.", "r²SCAN in our DFT code: both charges' relaxations, the points of both curves, and the searches for lower electronic states (169 atoms): 621 s on 32 vCPUs (AMD EPYC 9755).", "r²SCAN relaxation of the perfect supercell, and band edges in the primitive cell, in our DFT code (168 atoms): 12 s on 32 vCPUs (AMD EPYC)."]}